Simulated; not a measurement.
{"formula": "Ag2TiTeO6", "space_group": "R3", "property": "Seebeck coefficient against doping and temperature", "of": {"carriers": "electrons"}, "method": {"name": "Boltzmann equation at a constant relaxation time, on HSE06's bands with spin–orbit coupling, as our own script fitted them to its levels and r²SCAN's", "program": "The DFT code and BoltzTraP2 26.3.1", "known_error": "In our only tests with gaps over 1 eV in r²SCAN, on three oxides and TiCoSb, whose gaps reach 2.2 eV, it fell short of all 14 measured coefficients, typically by a third."}, "notes": ["BoltzTraP2 interpolated the bands from 271 k-points that symmetry leaves distinct, and misses further points near the edges by about 1 meV.", "Each mass is that of one parabolic band with as many electrons and the same conductivity or Seebeck coefficient.", "The values without an axis are for grains of all orientations side by side.", "While one sign of carrier conducts, the coefficient depends on how the relaxation time changes with energy, and not on its length. The second set of values has scattering in proportion to the density of states, which in doped crystals missed measurements by more, nearly always falling short, and sometimes had the wrong sign.", "Doping only moves the Fermi level in the static crystal's bands, which is crude at 10²¹ per cm³. Phonon drag and polarons are left out, and whether the crystal can be so doped or so heated isn't calculated.", "The remaining notes are on the crystal's structure and ground state.", "r²SCAN puts Cu's and Ag's filled d levels too high, so such a compound's gap is typically 0.8 to 1.5 eV too narrow, and can close."], "structure": {"cell": {"a": 5.242, "c": 16.59}, "sites": [["Ag", "3a", 0, 0, 0], ["Ag", "3a", 0, 0, 0.2819], ["Ti", "3a", 0, 0, 0.4804], ["Te", "3a", 0, 0, 0.7997], ["O", "9b", 0.0032, 0.3928, 0.0721], ["O", "9b", 0.0588, 0.7121, 0.5368]], "relaxed_in": "r²SCAN", "starting_structure": "a calculated one, made by putting other elements into a structure from the Materials Project or the Crystallography Open Database and relaxing it with the learned potential PET-OMat"}, "values": {"net_doping_per_cm3": [1e+18, 1e+19, 1e+20, 1e+21], "seebeck_coefficient_microvolt_per_K": {"300 K": [-408, -218, -77, -23], "600 K": [-509, -314, -146, -44], "900 K": [-575, -379, -198, -64]}, "seebeck_coefficient_with_scattering_by_density_of_states_microvolt_per_K": {"300 K": [-353, -168, -36, -15], "600 K": [-442, -248, -79, -26], "900 K": [-498, -302, -122, -33]}, "seebeck_coefficient_by_axis_microvolt_per_K": {"a": {"300 K": [-410, -220, -80, -24], "600 K": [-514, -320, -151, -46], "900 K": [-582, -386, -204, -66]}, "c": {"300 K": [-397, -206, -56, 15], "600 K": [-477, -281, -100, 25], "900 K": [-521, -324, -134, 25]}}, "conductivity_over_relaxation_time_1e18_per_ohm_m_s": {"300 K": [0.057, 0.56, 5.1, 34], "600 K": [0.052, 0.52, 4.8, 33], "900 K": [0.048, 0.47, 4.4, 32]}, "conductivity_over_relaxation_time_by_axis_1e18_per_ohm_m_s": {"a": {"300 K": [0.071, 0.71, 6.6, 50], "600 K": [0.067, 0.67, 6.4, 49], "900 K": [0.063, 0.63, 6.0, 47]}, "c": {"300 K": [0.028, 0.27, 2.0, 2.8], "600 K": [0.022, 0.22, 1.7, 2.7], "900 K": [0.017, 0.16, 1.3, 2.7]}}, "fermi_level_above_the_conduction_band_bottom_eV": {"300 K": [-0.06, 0.01, 0.14, 0.45], "600 K": [-0.17, -0.05, 0.11, 0.44], "900 K": [-0.32, -0.13, 0.07, 0.43]}, "conductivity_mass_in_electron_masses": {"300 K": [0.49, 0.5, 0.55, 0.82], "600 K": [0.54, 0.54, 0.59, 0.84], "900 K": [0.59, 0.6, 0.63, 0.87]}, "seebeck_mass_in_electron_masses": {"300 K": [0.52, 0.52, 0.57, 0.75], "600 K": [0.57, 0.57, 0.63, 0.75], "900 K": [0.63, 0.63, 0.68, 0.72]}, "highest_power_factor_over_relaxation_time_1e10_W_per_m_K2_s": {"300 K": 3.5, "600 K": 11, "900 K": 20}, "doping_at_that_power_factor_per_cm3": {"300 K": 4e+20, "600 K": 3e+20, "900 K": 3e+20}, "seebeck_coefficient_at_that_power_factor_microvolt_per_K": {"300 K": -45, "600 K": -92, "900 K": -128}, "with_a_coefficient_of_at_least_100_microvolt_per_K": {"highest_power_factor_over_relaxation_time_1e10_W_per_m_K2_s": {"300 K": 3.2, "600 K": 11}, "doping_at_that_power_factor_per_cm3": {"300 K": 4e+19, "600 K": 3e+20}, "seebeck_coefficient_at_that_power_factor_microvolt_per_K": {"300 K": -124, "600 K": -101}}, "gap_of_these_bands_eV": 2.41}, "ground_state": {"method": "r²SCAN", "program": "dft", "energy_above_hull_meV_per_atom": 0, "magnetic_order": "none"}, "notes_on_the_results": {"notes": ["The bands are r²SCAN's, corrected by a fit to HSE06's own levels at 48 k-points. Near the edges the fit misses a point that is left out of it by about 2 meV, on average.", "The bands have a gap of 2.41 eV, against a gap of 1.27 eV in r²SCAN with spin–orbit coupling.", "Within 0.3 eV of their bottom, the conduction bands have minima at Γ (one valley).", "The highest power factor is sought among the dopings of 10¹⁷ to 10²¹ per cm³ that give the coefficient the carriers' own sign, and leave the Fermi level within 0.5 eV of the gap. At 300 and 600 K its coefficient is under 100 μV/K in size, so the carriers' own conduction of heat would leave a poor thermoelectric."]}, "run_times": {"this_property": ["r²SCAN+SOC single point with band energies, 7 runs (10 atoms, 81 k-points): from 8 s (bands at 9 k-points) to 23 s (bands at 101 k-points) on 16 vCPUs (AMD EPYC), summing to 1.7 min.", "Gaussian-process model of a hybrid's correction to the bands, 3 runs: 2 to 4 s each on 4 vCPUs (Intel Xeon), summing to 8 s.", "HSE06+SOC single point with band energies, 2 runs (10 atoms, 25 k-points, light settings): 2.4 min (bands at 19 k-points) and 4.4 min (bands at 24 k-points) on 16 vCPUs (AMD EPYC).", "BoltzTraP2, band interpolation and Boltzmann transport (10 atoms, 14 bands, 271 irreducible k-points): 10 s on 4 vCPUs (Intel Xeon).", "BoltzTraP2, band interpolation and search for valleys (10 atoms, 14 bands, 271 irreducible k-points): 3 s on 4 vCPUs (Intel Xeon).", "Together these used 2.3 vCPU-hours."]}}